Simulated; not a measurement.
{"formula": "Ti10Ge3As3", "space_group": "P-62m", "property": "electric field gradients and quadrupole couplings", "method": {"name": "r²SCAN", "program": "dft", "known_error": "In our tests on 74 crystals, 83 quadrupole couplings of various elements lay typically 10% from the measured ones, and within 25% four times in five, though small ones can be far off."}, "notes": ["The gradients are for atoms at rest. Vzz is the tensor's principal value of largest size. A coupling is the size of eQVzz/h, for the isotope's tabulated quadrupole moment Q (Stone, IAEA, INDC(NDS)-0833, 2021). A site's number counts its element's sites in the structure's order."], "caution": "Some of these results are doubtful; see the notes after them.", "structure": {"cell": {"a": 7.533, "c": 5.175}, "sites": [["Ti", "3f", 0.2555, 0, 0], ["Ti", "3g", 0.7465, 0, 0.5], ["Ti", "4h", "1/3", "2/3", 0.2495], ["Ge", "3f", 0.6148, 0, 0], ["As", "3g", 0.3866, 0, 0.5]], "relaxed_in": "r²SCAN", "starting_structure": "a calculated one from the Alexandria database"}, "values": {"sites": {"Ti1": {"Vzz_1e21_V_per_m2": -4.18, "asymmetry": 0.27, "isotope": "49Ti", "quadrupole_coupling_size_MHz": 24.9, "highest_NQR_line_MHz": 5.3}, "Ti2": {"Vzz_1e21_V_per_m2": -2.45, "asymmetry": 0.82, "isotope": "49Ti", "quadrupole_coupling_size_MHz": 14.7, "highest_NQR_line_MHz": 2.91}, "Ti3": {"Vzz_1e21_V_per_m2": -1.57, "asymmetry": 0.0, "isotope": "49Ti", "quadrupole_coupling_size_MHz": 9.35, "highest_NQR_line_MHz": 2.0}, "Ge": {"Vzz_1e21_V_per_m2": 7.36, "asymmetry": 0.72, "isotope": "73Ge", "quadrupole_coupling_size_MHz": 34.9, "highest_NQR_line_MHz": 5.56}, "As": {"Vzz_1e21_V_per_m2": 6.79, "asymmetry": 0.8, "Vzz_axis": "along c", "isotope": "75As", "quadrupole_coupling_size_MHz": 51.1, "highest_NQR_line_MHz": 28.1}}}, "ground_state": {"method": "r²SCAN", "program": "dft", "energy_above_hull_meV_per_atom": 14, "magnetic_order": "none"}, "notes_on_the_results": {"notes": ["By Löwdin's projections, As's p orbital along the axis of Vzz holds 1.25 electrons, and the two across it 1.33 each on average. These counts move charge from anions to cations, so they compare only between sites with like neighbours, and to about 0.03 electron. In our tests an imbalance of under 0.2 electron followed the gradient poorly.", "At Ti1, Ti2, Ti3 and Ge, a coarser mesh of k-points may change the gradient by up to a quarter, or by 0.04 × 10²¹ V/m² where it is small.", "Where the asymmetry is near 1, Vzz's sign and axis say little."]}, "run_times": {"this_property": ["r²SCAN single point with electric field gradients (16 atoms, 972 k-points): 27 s on 16 vCPUs (AMD EPYC).", "r²SCAN single point with electric field gradients (16 atoms, 490 k-points): 57 s on 4 vCPUs (AMD EPYC).", "r²SCAN single point (16 atoms, 490 k-points): 75 s on 4 vCPUs (AMD EPYC).", "Together these used 16 vCPU-minutes."]}}